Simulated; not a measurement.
{"material": "amorphous Sn₄₄In₃₉Ga₁₇ oxide", "family": "amorphous oxide semiconductors", "design": {"base": "Sn", "second": "In", "second_percent": 39, "third": "Ga", "third_percent": 17, "fourth": null, "fourth_percent": 0}, "nominal_atomic_percent": {"Ga": 6.25, "In": 14.34, "O": 63.24, "Sn": 16.18}, "method": "One cell of this glass, which learned potentials quenched from the melt and DFT then relaxed. One cell's values scatter about the glass's. Springs kept the hot anions from pairing. So fast a quench leaves more disorder than a real glass has, and the composition may really crystallise or unmix. VASP then calculated the cells in r²SCAN+rVV10 at one k-point, without spin. A cell counts as relaxed if no force is over 0.15 eV/Å. A learned potential proposes how the ions follow a strain or a field, and directions in which it slides are pinned. That can leave one cell's modulus a fifth too high. The moduli are Voigt's averages, an upper bound. Neighbours are counted within 1.32 times the cation's usual distance to its three nearest anions, and their means are over the cations. The mean bond length averages each kind of bond's median. The formation energy is from the elements' crystals and molecules, whose runs had their own cutoff and k-meshes, with no correction. The electrons' responses are plain r²SCAN's. ε∞ is from our DFT code, by perturbation theory on a 3×3×3 mesh, with the cells as VASP had relaxed them. The ions' part of κ is VASP's, with Born charges from a finite field at one k-point. The spectrum is VASP's, of independent electrons on a 3×3×3 mesh, with the empty bands raised by HSE06's shift. Tauc's line is fitted where α is 30,000 to 200,000 per cm, and no gap is given where it ends well below the cells' lowest transitions. The index is at 633 nm, from our DFT code's ε∞, with that spectrum's dispersion.", "check_against_measurements": {"summary": "Against measurements on dense films and bulk glasses of oxides and oxynitrides, this method's mean error, and its root-mean-square error in a change, were: density 1% low and 5% (45 cases); Young's modulus 18% low and 21% (29 cases); index 1% high and 3% (34 cases); dielectric constant κ 3% low and 37% (76 cases); Tauc gap 13% low and 23% (31 cases, and 1 with no value). Over amorphous materials of all sorts, they were 1% high and 2% for 50 bond lengths, and 1% high and 13% for 53 coordination numbers. No formation energy or thermal conductivity was compared. Those cases had ε∞ from VASP's finite field at one k-point, so the index and κ with our DFT code's ε∞ haven't been compared with measurements.", "properties": {"density": {"bar": "met", "least_change_taken_as_resolved": "12%"}, "Young's modulus": {"bar": "missed, with an error in a change of 21% (23% among films), against a bar of 11% and 64% for predicting no change", "least_change_taken_as_resolved": "26%"}, "refractive index": {"bar": "missed, with an error in a change of 4.1% among films, against a bar of 3.5% and 19% for predicting no change", "least_change_taken_as_resolved": "7%"}, "dielectric constant κ": {"bar": "missed, with an error in a change of 37% (45% among films), against a bar of 15% and 90% for predicting no change", "least_change_taken_as_resolved": "57%"}, "mean bond length": {"bar": "missed, with an error in a change of 2.7% among films, against a bar of 2% and 22% for predicting no change", "least_change_taken_as_resolved": "4%"}, "mean coordination number": {"bar": "missed, with an error in a change of 13% (15% among films), against a bar of 10% and 69% for predicting no change", "least_change_taken_as_resolved": "17%"}}}, "atoms_in_the_cell": {"Ga": 6, "In": 14, "O": 62, "Sn": 16}, "density_g_per_cm3": 6.261, "youngs_modulus_gpa": 105.738, "mean_coordination": 5.444, "mean_bond_length_angstrom": 2.071, "formation_energy_ev_per_atom": -1.793, "static_dielectric_constant": 12.609, "refractive_index": 2.083, "bulk_modulus_gpa": 106.289, "shear_modulus_gpa": 39.626, "electronic_dielectric_constant": 4.125, "hse06_gap_between_levels_at_gamma_ev": 2.446, "failures": [], "structure_from_the_learned_potential": {"cubic_cell_side_angstrom": 10.944, "positions_angstrom": {"Ga": [[10.922, 0.572, 6.972], [0.18, 1.54, 2.14], [6.977, 10.175, 10.58], [2.831, 4.778, 6.006], [1.574, 9.411, 5.414], [2.651, 0.773, 9.01]], "In": [[4.307, 4.037, 0.216], [2.365, 4.431, 2.909], [7.901, 4.649, 5.822], [2.388, 3.626, 8.67], [8.938, 9.917, 2.445], [7.224, 7.446, 8.037], [9.562, 7.918, 10.858], [10.368, 5.637, 8.51], [2.452, 6.579, 0.345], [0.757, 7.469, 2.838], [4.356, 9.719, 6.67], [5.707, 9.916, 3.726], [8.529, 6.322, 3.083], [5.251, 6.547, 5.185]], "O": [[10.293, 3.887, 9.863], [8.788, 6.897, 9.226], [10.821, 9.971, 5.963], [7.902, 7.436, 1.333], [1.411, 4.639, 4.82], [0.213, 6.404, 10.601], [6.589, 2.95, 5.231], [10.683, 8.83, 1.638], [4.149, 3.39, 2.173], [5.995, 6.419, 9.595], [2.596, 8.677, 1.112], [1.175, 4.729, 7.39], [9.599, 0.725, 8.272], [4.085, 4.891, 4.472], [8.244, 1.777, 10.439], [3.946, 2.378, 9.744], [3.74, 6.19, 6.736], [6.491, 2.211, 7.766], [0.016, 0.735, 0.379], [2.432, 6.45, 2.49], [6.596, 5.973, 6.699], [2.841, 10.767, 10.589], [7.144, 2.751, 2.66], [5.312, 8.282, 7.797], [7.336, 0.065, 3.328], [0.214, 9.1, 9.985], [5.476, 8.663, 2.022], [8.844, 8.417, 3.86], [4.284, 0.042, 2.54], [5.97, 0.101, 5.969], [10.504, 5.827, 2.514], [4.282, 2.058, 4.501], [0.746, 1.976, 6.158], [0.695, 7.955, 4.758], [6.785, 10.815, 8.873], [1.408, 10.944, 2.418], [8.832, 0.986, 5.849], [1.553, 2.456, 3.07], [4.95, 8.538, 4.978], [5.728, 0.47, 0.248], [9.189, 6.271, 5.219], [10.045, 2.922, 1.44], [8.221, 9.026, 6.895], [6.682, 5.424, 3.845], [8.553, 9.806, 0.348], [9.292, 3.477, 4.551], [6.245, 3.396, 10.779], [1.263, 2.034, 9.229], [5.588, 8.893, 10.477], [9.763, 0.799, 3.119], [2.846, 10.627, 5.015], [4.028, 0.604, 7.739], [1.355, 10.677, 8.068], [8.545, 5.016, 1.004], [2.707, 7.715, 9.415], [1.759, 4.443, 0.809], [9.457, 4.26, 7.179], [10.825, 7.507, 7.439], [4.554, 6.017, 0.962], [2.539, 8.651, 6.801], [3.362, 5.189, 9.611], [3.608, 3.347, 6.94]], "Sn": [[7.969, 3.167, 0.885], [4.266, 6.744, 8.564], [10.648, 4.752, 0.777], [8.261, 1.741, 4.111], [2.84, 0.987, 3.514], [7.744, 0.101, 7.179], [10.212, 1.852, 9.825], [1.139, 10.004, 0.601], [6.07, 7.208, 0.602], [9.751, 8.167, 5.705], [5.937, 1.756, 9.617], [4.284, 9.89, 0.836], [4.995, 1.949, 6.421], [5.504, 3.646, 3.618], [10.886, 3.729, 5.852], [1.252, 8.665, 8.343]]}}, "structure_relaxed_by_dft": {"cubic_cell_side_angstrom": 10.926, "positions_angstrom": {"Ga": [[10.91, 0.579, 6.941], [0.174, 1.541, 2.142], [6.958, 10.152, 10.549], [2.821, 4.775, 5.999], [1.574, 9.385, 5.398], [2.649, 0.785, 8.993]], "In": [[4.283, 4.017, 0.224], [2.361, 4.421, 2.907], [7.881, 4.614, 5.836], [2.383, 3.637, 8.663], [8.9, 9.878, 2.446], [7.221, 7.432, 8.037], [9.552, 7.913, 10.843], [10.35, 5.618, 8.496], [2.462, 6.563, 0.338], [0.802, 7.483, 2.807], [4.348, 9.703, 6.659], [5.689, 9.9, 3.728], [8.522, 6.292, 3.092], [5.247, 6.533, 5.175]], "O": [[10.255, 3.881, 9.857], [8.781, 6.874, 9.223], [10.794, 9.942, 5.95], [7.903, 7.454, 1.354], [1.398, 4.657, 4.801], [0.226, 6.394, 10.585], [6.579, 2.939, 5.223], [10.656, 8.829, 1.638], [4.136, 3.363, 2.173], [6.001, 6.412, 9.591], [2.578, 8.658, 1.12], [1.17, 4.737, 7.379], [9.578, 0.701, 8.251], [4.077, 4.876, 4.465], [8.225, 1.776, 10.42], [3.918, 2.36, 9.732], [3.756, 6.175, 6.734], [6.469, 2.256, 7.761], [0.027, 0.76, 0.368], [2.457, 6.428, 2.477], [6.598, 5.971, 6.685], [2.83, 10.748, 10.573], [7.121, 2.744, 2.641], [5.321, 8.283, 7.785], [7.312, 0.067, 3.312], [0.218, 9.087, 9.966], [5.451, 8.636, 2.033], [8.804, 8.386, 3.874], [4.271, 0.049, 2.537], [5.974, 0.1, 5.955], [10.5, 5.847, 2.498], [4.279, 2.051, 4.497], [0.742, 1.981, 6.102], [0.693, 7.925, 4.736], [6.772, 10.802, 8.841], [1.41, 10.925, 2.417], [8.82, 0.999, 5.833], [1.542, 2.462, 3.078], [4.925, 8.516, 4.968], [5.706, 0.471, 0.243], [9.202, 6.218, 5.228], [10.006, 2.938, 1.476], [8.218, 8.996, 6.883], [6.663, 5.415, 3.823], [8.546, 9.804, 0.334], [9.273, 3.478, 4.524], [6.224, 3.401, 10.754], [1.231, 2.037, 9.152], [5.556, 8.865, 10.463], [9.744, 0.777, 3.115], [2.844, 10.622, 5.02], [4.031, 0.601, 7.726], [1.362, 10.657, 8.043], [8.511, 5.032, 1.007], [2.715, 7.718, 9.404], [1.76, 4.406, 0.797], [9.439, 4.208, 7.187], [10.808, 7.482, 7.433], [4.567, 5.99, 0.978], [2.54, 8.617, 6.787], [3.368, 5.192, 9.597], [3.595, 3.334, 6.933]], "Sn": [[7.948, 3.179, 0.874], [4.273, 6.747, 8.556], [10.631, 4.748, 0.784], [8.249, 1.738, 4.091], [2.832, 0.994, 3.516], [7.743, 0.077, 7.149], [10.184, 1.848, 9.788], [1.13, 9.999, 0.599], [6.072, 7.192, 0.622], [9.741, 8.127, 5.694], [5.926, 1.758, 9.598], [4.269, 9.873, 0.843], [4.99, 1.945, 6.414], [5.491, 3.632, 3.612], [10.861, 3.741, 5.824], [1.252, 8.651, 8.326]]}}, "run_times": ["melt and quench on the learned potential PET-MAD-S 1.6, 6 runs (98 to 103 atoms): 2,195 to 6,760 s each on 16 vCPUs (AMD EPYC, Intel Xeon).", "r²SCAN response to a field in our DFT code, 4 runs (98 to 103 atoms): 27 to 32 s each on one H100."]}